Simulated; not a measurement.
{"formula": "Rb2LiSbCl6", "space_group": "Fm-3m", "property": "relaxed structure and formation energy", "method": {"name": "r²SCAN+rVV10", "program": "dft"}, "notes": ["A learned potential took the relaxation's first steps, and DFT finished it. No distortion of lower symmetry was looked for, except any that an order of spins or orbitals brings, so the crystal may be unstable against one.", "The values with spin–orbit coupling rest on a further run, with no atom moved. All the others leave it out.", "The hull is built from a list of measured and predicted phases of these elements, in the same method. Most of those were relaxed by a learned potential and then loosely by DFT, which in a few left the potential's cell as it was.", "The formation energy is relative to bcc Rb, bcc Li, rhombohedral Sb and Cl₂ molecules.", "Our list of phases has no other structure of this formula, so none was compared.", "The relaxed crystal is itself among the listed phases, one from the Materials Project.", "The gap of a halide in r²SCAN+rVV10 is typically 25 to 35% too narrow, by our tests.", "With spin–orbit coupling a gap in r²SCAN+rVV10 is usually too narrow, so it needn't be nearer the real one than the gap without."], "structure": {"cell": {"a": 10.284}, "sites": [["Rb", "8c", 0.25, 0.25, 0.25], ["Li", "4a", 0, 0, 0], ["Sb", "4b", 0.5, 0.5, 0.5], ["Cl", "24e", 0.2444, 0, 0]], "relaxed_in": "r²SCAN+rVV10", "before_relaxation": {"source": "a calculated one from the Materials Project", "space_group": "Fm-3m", "cell": {"a": 10.36}, "sites": [["Rb", "8c", 0.25, 0.25, 0.25], ["Li", "4a", 0, 0, 0], ["Sb", "4b", 0.5, 0.5, 0.5], ["Cl", "24e", 0.2455, 0, 0]]}}, "values": {"formation_energy_eV_per_atom": -1.809, "energy_above_hull_meV_per_atom": 17, "cohesive_energy_eV_per_atom": 3.2, "band_gap_eV": 3.22, "gap_is_direct": false, "least_direct_gap_eV": 3.65, "density_g_per_cm3": 3.13, "volume_Å3_per_atom": 27.19, "magnetic_order": "none", "formation_energy_with_spin_orbit_eV_per_atom": -1.804, "band_gap_with_spin_orbit_eV": 3.0, "least_direct_gap_with_spin_orbit_eV": 3.54, "dimensions_of_bonding": 3, "is_polar": false, "nearest_neighbours_Å": {"Li–Cl": 2.51, "Sb–Cl": 2.63, "Rb–Cl": 3.64}, "neighbours": {"Rb": "12 Cl at 3.64 Å [RbCl₁₂ cuboctahedron]", "Li": "6 Cl at 2.51 Å [LiCl₆ octahedron]", "Sb": "6 Cl at 2.63 Å [SbCl₆ octahedron]", "Cl": "1 Li at 2.51 Å, 1 Sb at 2.63 Å and 4 Rb at 3.64 Å"}, "lowest_mixture_of_other_formulas": [{"formula": "Rb2SbCl5", "space_group": "P2_1/c", "share_of_atoms": 0.8, "formation_energy_eV_per_atom": -1.751, "structure_is_by_analogy": true}, {"formula": "LiCl", "space_group": "Fm-3m", "share_of_atoms": 0.2, "formation_energy_eV_per_atom": -2.126, "structure_is_from": "the Materials Project"}], "energy_above_that_mixture_meV_per_atom": 17}, "notes_on_the_results": {"notes": ["Through its 6 Cl, Li shares corners with 6 Sb. Through its 6 Cl, Sb shares corners with 6 Li. That count leaves out Rb.", "No moments survive from a start with parallel spins.", "The band gap is indirect, from X to L. The least direct gap lies at L."], "on_the_method": {"known_error": "On compounds with a large volume per atom in our tests, it missed measured formation enthalpies by 0.06 eV per atom and volumes by 1.7% on average. Its competing phases and elements may have used any of our builds. Put on one zero, their energies agreed within 0.13 meV per atom in nine of ten, but about one magnetic run in fifty ended in another state."}}, "run_times": {"relaxation_and_ground_state": ["The learned potential PET-MAD, first guess at the structure, which DFT may not use (10 atoms): 10 s on 4 vCPUs (Intel Xeon).", "r²SCAN+rVV10 single point, 3 runs (10 atoms): from 5 s (3×3×3 k-mesh) to 9 s (4×4×4 k-mesh, spin-polarised) on 4 vCPUs (AMD EPYC), summing to 21 s.", "r²SCAN+rVV10 relaxation (10 atoms, 4×4×4 k-mesh, 5 steps): 12 s on 4 vCPUs (AMD EPYC).", "r²SCAN+rVV10 single point with band energies, 2 runs (10 atoms, 4×4×4 k-mesh): 7 s (bands at 6 k-points) and 9 s (bands at 22 k-points) on 4 vCPUs (AMD EPYC).", "r²SCAN+rVV10+SOC single point with band energies, 2 runs (10 atoms, 3×3×3 k-mesh): 5 s (bands at 9 k-points) and 7 s (with a search for the band edges over many further k-points) on 16 vCPUs.", "Together these used 7.1 vCPU-minutes."]}}